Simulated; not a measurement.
{"formula": "Cs2NaMnF6", "space_group": "I4/mmm", "property": "orbital make-up of the electronic states", "method": {"name": "r²SCAN+U (U = 1.7 eV on Mn), with Löwdin's projections of the states", "program": "our DFT code", "known_error": "In our tests on eleven compounds of Cr to Ni, VASP's U, which acts on other orbitals than our DFT code's, gave the d states 1 to 9 points more of the valence edge, in one made the lowest empty state another band's, and moved the d states' centre up by up to 0.4 eV and the anion's p down by up to 0.6 in the five where those were compared, while another choice of orbitals often changes a share by 10 to 60% of itself."}, "notes": ["Our DFT code projects the states on free atoms' orbitals, made orthogonal by Löwdin's method, and our own script averages over energy, so counts and shares are approximate.", "A shell's centre is the mean energy of the middle 80% of its filled states, over all its element's atoms, and its marks are the means around their 10% and 90% points. Its count includes its share of the bonds, so a formally empty shell has one too.", "What a shell has below the lowest energy that is counted, as in the 2s bands of N, O and F, is left out, so its count can be short.", "Energies are from the valence-band top, and states are counted down to −12 eV, or −17 for Cs 5p. A shell may have gaps between its marks, so its centre is a mean and needn't be a level. Weight in a distant band can pull a mark far out, and the centre too.", "The U lowers the filled states of the shell that it acts on and raises the empty ones, so these figures depend on its size.", "The shares of the highest filled and the lowest empty state are means over any states that are degenerate with them. Those within 0.3 eV can differ, since a flatter band nearby can outweigh that state.", "The rest of the states lies in shells that aren't named, such as most elements' outer s, or in no orbital, as between the atoms. Most metals' empty p shells aren't projected on, so their neighbours' counts and shares take in part of that weight.", "The empty d shell of Cs isn't projected on, so the other atoms' shares take in part of that weight.", "These states are calculated without spin–orbit coupling, which would split Cs 5p.", "The remaining notes are on the crystal's structure and ground state.", "In our tests on five chlorides and bromides, the gap in r²SCAN with a U was up to 1.5 eV too narrow. We have tested no fluoride, whose gap may be several eV too narrow.", "r²SCAN+U can choose the wrong magnetic order, or give one to a crystal that really has none.", "With a U, an order of the d orbitals can distort a crystal far more than it really does."], "caution": "The crystal's structure or ground state is in some doubt; see the notes after the results.", "values": {"filled_shells": {"Cs 5p": {"electrons_per_atom": 5.9, "centre_eV": -6.1, "lower_mark_eV": -6.6, "upper_mark_eV": -4.2}, "Mn 3d": {"electrons_per_atom": 4.8, "centre_eV": -3.68, "lower_mark_eV": -5.7, "upper_mark_eV": -0.8}, "F 2p": {"electrons_per_atom": 5.7, "centre_eV": -3.23, "lower_mark_eV": -5.3, "upper_mark_eV": -1.9}}, "shares_within_0.3_eV_of_the_valence_band_top_percent": {"Mn 3d": 49, "F 2p": 48, "the rest": 3}, "shares_within_0.3_eV_of_the_conduction_band_bottom_percent": {"Mn 3d": 64, "F 2p": 31, "the rest": 4}, "shares_of_the_highest_filled_state_percent": {"F 2p": 51, "Mn 3d": 47, "the rest": 2}, "shares_of_the_lowest_empty_state_percent": {"Mn 3d": 65, "F 2p": 29, "the rest": 7}, "other_spins_edge_below_the_valence_band_top_eV": 1.74, "other_spins_edge_above_the_conduction_band_bottom_eV": 2.15, "top_and_bottom_have_opposite_spins": false}, "structure": {"cell": {"a": 6.114, "c": 8.894}, "sites": [["Cs", "4d", 0, 0.5, 0.25], ["Na", "2a", 0, 0, 0], ["Mn", "2b", 0, 0, 0.5], ["F", "4e", 0, 0, 0.26], ["F", "8h", 0.2824, 0.2824, 0]], "relaxed_in": "r²SCAN+U (U = 1.7 eV on Mn)", "starting_structure": "a calculated one from the Materials Project"}, "ground_state": {"method": "r²SCAN+U", "program": "our DFT code", "energy_above_hull_meV_per_atom": 0, "magnetic_order": "ferromagnetic", "kind_of_order_is_decided_in_this_method": false}, "notes_on_the_results": {"notes": ["The highest energy at which Cs 5p holds most of the states is −5.75 eV, with no empty range between that and the next filled states.", "The remaining notes are on the crystal's structure and ground state.", "The crystal's relaxation began in space group Fm-3m with 10 atoms in the primitive cell, and didn't keep that symmetry.", "The magnetic order is undecided, since the lowest states are too close to rank with confidence.", "The gap depends on the order: in r²SCAN+U and on the same k-points, another state, with opposed spins and no net moment, has a gap that is 0.15 eV wider.", "The electrons with a U may settle in several states, and this is the lowest that a search found in this cell."]}, "run_times": {"this_property": ["Our DFT code, r²SCAN+U single point with density of states (10 atoms, 6×6×6 k-mesh, 13×13×13 k-mesh for the density of states, spin-polarised): 36 s on 16 vCPUs (AMD EPYC)."]}}